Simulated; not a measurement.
{"formula": "VCoRhZn", "space_group": "F-43m", "property": "plasma frequency and Fermi velocity", "method": {"name": "r²SCAN", "program": "The DFT code and BoltzTraP2 26.3.1", "known_error": "In our tests on 28 metals, its plasma frequencies missed the measured ones by 13% in the median and were mostly too high, most of all in the magnets Fe and FeSn, at 1.7 and 2.6 times the measured."}, "notes": ["BoltzTraP2 interpolated the bands from 189 irreducible k-points. The sums over the Fermi surface are at 300 K, without spin–orbit coupling, averaged over magnetic domains. The plasma frequency is Drude's, unscreened. All electrons are taken to have one mean free path λ, which isn't calculated. Correlations that make electrons heavier are left out.", "These are the figures of the magnetic order that is given, and can change much with that order.", "The remaining notes are on the crystal's structure and ground state.", "r²SCAN puts the magnetic metals Cr, Fe and Co too low in energy beside many of their compounds, so one that has been made can seem unstable, most of all where that element is among its competing phases.", "r²SCAN can give a metal moments that are too large, or that the real one lacks, and can choose the wrong order."], "caution": "The crystal's structure or ground state is in some doubt; see the notes after the results.", "structure": {"cell": {"a": 5.87}, "sites": [["V", "4a", 0, 0, 0], ["Co", "4c", 0.25, 0.25, 0.25], ["Rh", "4d", 0.75, 0.75, 0.75], ["Zn", "4b", 0.5, 0.5, 0.5]], "relaxed_in": "r²SCAN", "starting_structure": "a calculated one from the Open Quantum Materials Database"}, "values": {"plasma_frequency_eV": 1.99, "rms_fermi_velocity_1e5_m_per_s": 2.17, "resistivity_times_mean_free_path_1e-16_ohm_m2": 28.6}, "ground_state": {"method": "r²SCAN", "program": "dft", "energy_above_hull_meV_per_atom": 26, "magnetic_order": "antiferromagnetic"}, "notes_on_the_results": {"notes": ["On their own k-mesh, these sums have 0.41 states per eV and atom at the Fermi level.", "The remaining notes are on the crystal's structure and ground state.", "In its magnetic order, a distortion strains the crystal by up to 0.3%, which is averaged out in the structure that is given."]}, "run_times": {"this_property": ["r²SCAN single point with band energies, 3 runs (8 atoms, 864 k-points, spin-polarised): from 29 s (bands at 189 k-points) to 44 s (bands at 320 k-points) on 16 vCPUs (Intel Xeon), summing to 1.8 min.", "BoltzTraP2, band interpolation and Boltzmann transport, 2 runs (8 atoms, 16 bands): 7 s (84 irreducible k-points) and 8 s (189 irreducible k-points) on 4 vCPUs (AMD EPYC).", "Together these used 30 vCPU-minutes."]}}